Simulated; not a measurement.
{"property": "formation energy and charge levels of a defect in a 2D semiconductor or insulator", "host": "monolayer MoTe₂ (2H)", "formula": "MoTe2", "defect": "an interstitial of Li inside the layer", "symbol": "Li_i", "series": ["Interstitials in monolayer MoTe₂, with what is put in changing", "Monolayers with Li as an interstitial, with the host changing"], "method": "Plane-wave PAW DFT in our DFT code, on a free-standing monolayer that repeats only in its plane, with no symmetry and no vibrations. r²SCAN+rVV10 made 96 rough relaxations in a cell of 36 sites at one k-point, from different sites, remade bonds, random moves and net spins, and from the lowest neutral shapes among 120 relaxations in the learned potential PET-MAD and in another. r²SCAN+rVV10 relaxed the lowest few at each charge in the main cell of 108 sites at Γ, and HSE06, which has no dispersion here, relaxed the lowest few of those, and each charge's shape at the next. r²SCAN+rVV10 also tried HSE06's lowest. rev-vdW-DF2 relaxed only r²SCAN+rVV10's lowest, or failing that HSE06's. Each of these three functionals has its own lattice, which is held. Forces were brought under 0.025 eV/Å. The charges from −2 to +2 were tried. The screened hybrid is a single point on HSE06's structure. It is r²SCAN with a share of exact exchange that follows the sheet's calculated screening, from 5% at short range to 100% at long range. Spin–orbit coupling is only in the values that name it, which are single points with any moment along the normal. Each listed charge's lowest state in the main cell was tested by our DFT code's search for lower electronic states. A charged cell is corrected to a lone defect by our own form of the dielectric-slab correction (after Komsa and others, Phys. Rev. X 4, 031044), with r²SCAN+rVV10's static polarisabilities and the far atoms' potentials.", "lab_check_and_known_error": "This kind missed its lab check for levels, sites and ionisation energies, and passed it for the type of doping. The levels were measured by tunnelling in Mo and W dichalcogenides on substrates, while these sheets are free, and are themselves uncertain by 0.1 to 0.35 eV. With spin–orbit shifts added, HSE06's one-electron levels missed 21 measured depths by 0.30 eV on average (14% of the gap, against a mark of 10%), mostly by being shallower, and ordered 87% of clearly different pairs rightly. Its charge transition levels missed 12 by 0.29 eV (15%), the screened hybrid's by 0.27 (14%), and both ordered only 55% rightly. HSE06 had the measured type of doping in 24 of 26 cases, and the site, shape or spin in 10 of 14, some of them measured on thicker crystals, and two hosts' ionisation energies missed by 3% on average. Before doubtful measurements were set aside those were 25 of 29, 10 of 15 and, for three hosts, 6%. No formation energy was checked against a measurement. In r²SCAN+rVV10, and mostly in Mo and W dichalcogenides, a cell about twice as large moved formation energies and levels by 0.02 eV on average (under 1% of the mean energy or gap), though a shallow carrier's can move by 0.2. In that functional VASP repeated 49 formation energies to 0.02 eV on average (0.7% of their mean size), and 99 levels to under 0.01 eV (0.3% of the gap). In 59 cases from across this kind, a search with three times the starts found an HSE06 state that was over 0.1 eV lower (4% of a typical gap) at 10 of 195 charges, by up to 0.85 eV, though at none in a Mo or W dichalcogenide.", "definitions": "A defect counts as named while its guests stay near their sites and no other atom leaves its own by most of a bond. Other defects of the same atoms, such as swaps, weren't searched in full. Charge transition levels are thermodynamic, between the lowest shapes and spins found at each charge, and include the weakly screened energy of charging a sheet in vacuum. Of the band gaps, only the screened hybrid's and G₀W₀'s have that energy too, so a level just beyond another method's edge (a negative depth) can be inside a free sheet's gap. The screened hybrid's depths can be a few tenths of an eV too large, as its gap is mostly wider than G₀W₀'s and lacks spin–orbit coupling. A substrate or a dielectric would narrow the gap, and make donors and acceptors shallower. A carrier spreads over the cell if its mean weight on the outer half of the atoms is over 60% of that on all. A charge that is only such a carrier isn't counted, and a method that doesn't hold a charge has no value for its levels. A defect that is positive at mid-gap acts as a donor, and one that is negative as an acceptor, while a neutral one may still be a deep trap. There two charges are given where a level lies within 0.1 eV, and a neutral defect's spread carrier counts as given up. The screening length is 2π times the in-plane polarisability. One-electron levels are Kohn–Sham eigenvalues above that method's valence band, aligned by the far atoms with no charge correction. They're among the ten bands on either side of the last filled one, less those that spread over the cell. Without spin or spin–orbit coupling each holds two electrons. HSE06's solid reservoirs have r²SCAN+rVV10's cells, which are scaled to its own minimum unless they hold layers, chains or molecules. In a limit that is rich in one of the host's elements, the monolayer sets the other's, and no further compound is considered. A method in which the monolayer is unstable against its elements has no such limits. Heights count from the bent sheet, and nearest atoms are in Å from the defect's middle, with z along the normal. Moments are Hirshfeld's. A small v is a vacancy.", "notes": ["In HSE06 and r²SCAN+rVV10 neutral Li_i is metastable, since the same atoms are lower as another defect, which is described at the end. No barrier between them was calculated, and no other neutral value is of that form.", "Li_i(+1) has another spin within 0.05 eV in HSE06, so its spin is undecided.", "Li_i(-1) has another spin within 0.05 eV in HSE06, so its spin is undecided.", "Li_i(-2) has opposed moments in HSE06, which favours them, so it may be a broken-symmetry stand-in for the true spin state. Its largest moment is 0.7 μB there, and 0.6 in r²SCAN+rVV10.", "In HSE06 the level to the charge +2 lies well inside the valence band, and isn't listed.", "In the screened hybrid the charge +1 is stable over less than 0.15 eV, which is within the method's error."], "host_values": {"lattice_constants_Å": {"HSE06": [3.512], "r²SCAN+rVV10": [3.54], "rev-vdW-DF2": [3.538]}, "bonds_in_HSE06_Å": {"Mo–Te": [2.7]}, "band_gap_eV": {"HSE06": 1.57, "screened hybrid": 1.9, "r²SCAN+rVV10": 1.17, "rev-vdW-DF2": 1.11, "r²SCAN+rVV10 with spin–orbit coupling": 1.04, "G₀W₀ from r²SCAN, on HSE06's structure": 1.67}, "valence_band_from_the_vacuum_eV": {"HSE06": -5.22, "screened hybrid": -5.4, "r²SCAN+rVV10": -5.08, "rev-vdW-DF2": -5.08, "r²SCAN+rVV10 with spin–orbit coupling": -4.95}, "static_screening_length_in_r²SCAN+rVV10_Å": 67.6, "carriers_trapped_by_the_perfect_sheet": {"about": "In the same cells and methods, the sheet with no defect was searched for a pair of holes or of electrons that traps itself, from joined atoms and broken bonds, and in HSE06 for a single carrier, from a few distortions. A positive depth means that they are lower trapped than in the band, and a negative one that the state is metastable. No barrier to trapping was calculated, and none of this was checked against a measurement.", "states": [{"carriers": "an electron", "structure_in_HSE06": "No bond is made or broken. The largest moment is 0.78 μB, on Mo.", "transition": "(0/-1)", "below_the_conduction_band_eV": {"HSE06": -0.06, "screened hybrid": 0.02}}, {"carriers": "two electrons", "structure_in_HSE06": "No bond is made or broken. The largest moment is 0.80 μB, on Mo.", "transition": "(0/-2)", "below_the_conduction_band_eV": {"HSE06": -0.33, "screened hybrid": -0.24}}]}, "formation_energy_eV_per_formula_unit": {"HSE06": -1.0, "r²SCAN+rVV10": -0.66, "rev-vdW-DF2": -0.53}}, "formation_energy_when_neutral_eV": {"caution": "Some of these results are doubtful; see the notes after them.", "from bcc Li": {"HSE06": 0.99, "r²SCAN+rVV10": 1.14, "rev-vdW-DF2": 1.47}, "notes_on_the_results": {"caution": ["At the charge 0 the same atoms were 0.9 eV lower as another defect, in HSE06, which isn't counted."]}}, "energy_released_as_the_free_neutral_atom_joins_the_sheet_eV": {"HSE06": 0.56, "r²SCAN+rVV10": 0.48, "rev-vdW-DF2": 0.09}, "charge_with_the_Fermi_level_at_mid_gap": {"HSE06": "0", "screened hybrid": "0", "r²SCAN+rVV10": "0", "rev-vdW-DF2": "0"}, "charges_stable_within_the_gap": {"HSE06": [0, -1], "screened hybrid": [1, 0, -1]}, "charge_transition_levels": [{"transition": "(+1/0)", "caution": "Some of these results are doubtful; see the notes after them.", "from_the_vacuum_eV": {"HSE06": -5.39, "screened hybrid": -5.29, "r²SCAN+rVV10": -5.29, "rev-vdW-DF2": -5.12, "r²SCAN+rVV10 with spin–orbit coupling": -5.24}, "above_the_valence_band_eV": {"HSE06": -0.17, "screened hybrid": 0.11, "r²SCAN+rVV10": -0.22, "rev-vdW-DF2": -0.04, "r²SCAN+rVV10 with spin–orbit coupling": -0.29}, "below_the_conduction_band_eV": {"HSE06": 1.74, "screened hybrid": 1.79, "r²SCAN+rVV10": 1.39, "rev-vdW-DF2": 1.15, "r²SCAN+rVV10 with spin–orbit coupling": 1.33}, "notes_on_the_results": {"caution": ["At the charge +1 the carrier is lower when spread over the cell in HSE06, where a higher state that holds it is counted. At the charge +1 the same atoms were 1.9 eV lower as another defect, in r²SCAN+rVV10's rough search, which isn't counted. At the charge 0 the same atoms were 0.9 eV lower as another defect, in HSE06, which isn't counted."]}}, {"transition": "(0/-1)", "caution": "Some of these results are doubtful; see the notes after them.", "from_the_vacuum_eV": {"HSE06": -3.94, "screened hybrid": -3.94, "r²SCAN+rVV10": -4.03, "rev-vdW-DF2": -4.26, "r²SCAN+rVV10 with spin–orbit coupling": -4.01}, "above_the_valence_band_eV": {"HSE06": 1.27, "screened hybrid": 1.46, "r²SCAN+rVV10": 1.04, "rev-vdW-DF2": 0.82, "r²SCAN+rVV10 with spin–orbit coupling": 0.93}, "below_the_conduction_band_eV": {"HSE06": 0.3, "screened hybrid": 0.44, "r²SCAN+rVV10": 0.13, "rev-vdW-DF2": 0.29, "r²SCAN+rVV10 with spin–orbit coupling": 0.11}, "notes_on_the_results": {"caution": ["At the charge 0 the same atoms were 0.9 eV lower as another defect, in HSE06, which isn't counted."]}}, {"transition": "(-1/-2)", "from_the_vacuum_eV": {"HSE06": -3.37, "screened hybrid": -3.36, "r²SCAN+rVV10": -3.42, "rev-vdW-DF2": -3.53, "r²SCAN+rVV10 with spin–orbit coupling": -3.41}, "above_the_valence_band_eV": {"HSE06": 1.84, "screened hybrid": 2.04, "r²SCAN+rVV10": 1.65, "rev-vdW-DF2": 1.55, "r²SCAN+rVV10 with spin–orbit coupling": 1.53}, "below_the_conduction_band_eV": {"HSE06": -0.27, "screened hybrid": -0.13, "r²SCAN+rVV10": -0.48, "rev-vdW-DF2": -0.44, "r²SCAN+rVV10 with spin–orbit coupling": -0.5}, "notes_on_the_results": {"caution": ["In HSE06 and the screened hybrid the perfect sheet's own level for trapped electrons is deeper than this one or within 0.2 eV of it, so in this step the defect holds them little better, if at all."]}}], "agreement_of_the_methods": "HSE06, r²SCAN+rVV10 and rev-vdW-DF2 agree on the sign of the formation energy from the elements, and span 0.48 eV, or 33% of the largest. HSE06, screened hybrid, r²SCAN+rVV10 and rev-vdW-DF2 agree on its charge at mid-gap. From the vacuum, the 4 functionals' (+1/0) levels span 0.27 eV, or 17% of HSE06's gap. From the vacuum, the 4 functionals' (0/-1) levels span 0.32 eV, or 20% of HSE06's gap. From the vacuum, the 4 functionals' (-1/-2) levels span 0.17 eV, or 11% of HSE06's gap.", "states": [{"charge": 1, "method": "HSE06", "net_spin_μB": 2, "structure": "One Li lies in the sheet's middle plane, in a hollow, with 3 Mo at 2.40 Å and 6 Te at 2.66 (×4) and 2.67 (×2) Å. Of the host's atoms, these have drawn together: Mo–Mo from 3.51 to 3.11 Å and Mo–Mo from 3.51 to 3.13 Å.", "largest_moments_μB": ["Mo 0.90", "Mo 0.86", "Mo 0.77", "Mo -0.21", "Mo -0.12", "Mo -0.09", "Mo -0.08"], "Bader_charges_e": ["Li +0.79"], "one_electron_levels_in_the_gap_eV": {"HSE06": ["0.28: up, empty, 61% on Mo, 37% on Te", "1.02: down, empty, 67% on Mo, 30% on Te", "1.22: down, empty, 70% on Mo, 26% on Te", "1.27: down, empty, 69% on Mo, 26% on Te, 5% on Li"], "r²SCAN+rVV10 with spin–orbit coupling": ["0.54: empty", "0.67: empty", "0.75: empty"]}, "charge_correction_eV": 0.64, "nearest_atoms": ["Li 0.00 0.00 0.00", "Mo -0.01 2.40 0.00", "Mo 2.06 -1.22 0.00", "Mo -2.07 -1.23 0.00", "Te -0.01 -1.98 1.75", "Te -0.01 -1.98 -1.75", "Te 1.76 1.03 1.70", "Te 1.76 1.03 -1.70", "Te -1.78 1.03 1.70", "Te -1.78 1.03 -1.70", "Mo -0.01 -4.04 0.00", "Mo 3.58 2.08 0.00", "Mo -3.59 2.08 0.00"], "next_states_found": [{"higher_by_eV": {"HSE06": 0.0}, "net_spin_μB": 0, "structure": "One Li lies in the sheet's middle plane, in a hollow, with 3 Mo at 2.38 (×2) and 2.43 Å and 6 Te at 2.61 (×2) and 2.69 (×4) Å. Its moments are opposed (a broken-symmetry state), so this isn't a true gap between multiplets."}]}, {"charge": 0, "method": "HSE06", "net_spin_μB": 3, "structure": "One Li lies in the sheet's middle plane, in a hollow, with 3 Mo at 2.40 Å and 6 Te at 2.66 Å.", "largest_moments_μB": ["Mo 1.00", "Mo 1.00", "Mo 1.00", "Mo -0.08", "Mo -0.08", "Mo -0.08", "Mo -0.08"], "Bader_charges_e": ["Li +0.80"], "one_electron_levels_in_the_gap_eV": {"HSE06": ["1.24: down, empty, 65% on Mo, 31% on Te", "1.39 (×2): down, empty, 72% on Mo, 24% on Te"], "r²SCAN+rVV10 with spin–orbit coupling": ["0.72: empty", "0.87 (×2): empty"]}, "nearest_atoms": ["Li 0.00 0.00 -0.01", "Mo 2.08 -1.20 0.00", "Mo -2.08 -1.20 0.00", "Mo 0.00 2.40 0.00", "Te 0.00 -2.04 -1.71", "Te 1.77 1.02 -1.71", "Te -1.77 1.02 -1.71", "Te 0.00 -2.04 1.70", "Te 1.77 1.02 1.70", "Te -1.77 1.02 1.71", "Mo 0.00 -4.13 0.00", "Mo 3.58 2.07 0.00", "Mo -3.58 2.07 0.00"], "next_states_found": [{"higher_by_eV": {"HSE06": 0.07}, "net_spin_μB": 1, "structure": "One Li lies in the sheet's middle plane, in a hollow, with 3 Mo at 2.40 Å and 6 Te at 2.66 (×4) and 2.67 (×2) Å. Its moments are opposed (a broken-symmetry state), so this isn't a true gap between multiplets."}]}, {"charge": -1, "method": "HSE06", "net_spin_μB": 2, "structure": "One Li lies in the sheet's middle plane, in a hollow, with 3 Mo at 2.38 and 2.40 (×2) Å and 6 Te at 2.64 (×4) and 2.67 (×2) Å.", "largest_moments_μB": ["Mo 0.95", "Mo 0.95", "Mo 0.12", "Mo 0.11", "Mo -0.09", "Mo -0.09", "Mo 0.09"], "Bader_charges_e": ["Li +0.80"], "one_electron_levels_in_the_gap_eV": {"HSE06": ["0.09: up, filled, 68% on Mo, 30% on Te", "0.54: up, filled, 69% on Mo, 25% on Te, 5% on Li", "0.54: down, filled, 68% on Mo, 28% on Te, 5% on Li", "1.36: down, empty, 69% on Mo, 27% on Te", "1.46: down, empty, 73% on Mo, 23% on Te"], "r²SCAN+rVV10 with spin–orbit coupling": ["0.07: filled", "0.23: filled", "0.61: filled", "0.86: empty", "0.89: empty"]}, "charge_correction_eV": 0.64, "nearest_atoms": ["Li 0.00 0.00 0.00", "Mo 2.06 -1.19 0.00", "Mo -0.03 2.40 0.00", "Mo -2.10 -1.18 0.00", "Te 1.74 1.02 -1.70", "Te -0.02 -2.02 -1.70", "Te 1.74 1.02 1.70", "Te -0.02 -2.02 1.70", "Te -1.78 1.03 -1.71", "Te -1.77 1.03 1.71", "Mo -0.02 -4.11 0.00", "Mo 3.55 2.07 0.00", "Mo -3.59 2.07 0.00"], "next_states_found": [{"higher_by_eV": {"HSE06": 0.04}, "net_spin_μB": 0, "structure": "One Li lies in the sheet's middle plane, in a hollow, with 3 Mo at 2.38 and 2.41 (×2) Å and 6 Te at 2.64 (×4) and 2.68 (×2) Å. Its moments are opposed (a broken-symmetry state), so this isn't a true gap between multiplets."}, {"higher_by_eV": {"HSE06": 0.17}, "net_spin_μB": 4, "structure": "One Li lies in the sheet's middle plane, in a hollow, with 3 Mo at 2.41 Å and 6 Te at 2.65 (×2) and 2.67 (×4) Å. Of the host's atoms, these have drawn together: Mo–Mo from 3.51 to 3.13 Å."}]}, {"charge": -2, "method": "HSE06", "net_spin_μB": 1, "structure": "One Li lies in the sheet's middle plane, in a hollow, with 3 Mo at 2.38 and 2.42 (×2) Å and 6 Te at 2.61 (×4) and 2.70 (×2) Å.", "largest_moments_μB": ["Mo 0.69", "Mo 0.69", "Mo -0.50", "Mo 0.27", "Mo 0.27", "Mo -0.14", "Mo -0.11"], "Bader_charges_e": ["Li +0.80"], "one_electron_levels_in_the_gap_eV": {"HSE06": ["0.14: up, filled, 67% on Mo, 31% on Te", "0.23: up, filled, 63% on Mo, 34% on Te", "0.66: up, filled, 68% on Mo, 27% on Te, 5% on Li", "0.48: down, filled, 67% on Mo, 28% on Te, 5% on Li", "0.75: down, filled, 72% on Mo, 25% on Te", "1.49: down, empty, 71% on Mo, 25% on Te"], "r²SCAN+rVV10 with spin–orbit coupling": ["0.19: filled", "0.27: filled", "0.52: filled", "0.59: filled", "0.64: filled", "0.97: empty"]}, "charge_correction_eV": 2.59, "nearest_atoms": ["Li 0.00 0.00 -0.01", "Mo -2.06 -1.19 -0.01", "Mo 2.14 -1.13 -0.01", "Mo 0.09 2.42 -0.01", "Te 0.05 -1.99 1.68", "Te 0.05 -1.99 -1.69", "Te -1.70 1.04 1.68", "Te -1.70 1.04 -1.69", "Te 1.80 1.04 1.71", "Te 1.80 1.04 -1.73", "Mo 0.05 -4.10 0.00", "Mo -3.53 2.10 0.00", "Mo 3.59 2.07 0.00"]}], "lowest_neutral_shapes_of_the_search": [{"method": "r²SCAN+rVV10, roughly, in the small cell", "above_the_lowest_eV": 0.0, "net_spin_μB": 3, "structure": "One Li lies in the sheet's middle plane, in a hollow, with 3 Mo at 2.40 Å and 6 Te at 2.67 (×3) and 2.68 (×3) Å."}, {"method": "r²SCAN+rVV10, roughly, in the small cell", "above_the_lowest_eV": 0.61, "net_spin_μB": 1, "structure": "One Mo lies in the sheet's middle plane, in a hollow, with 2 Mo at 2.59 Å, 1 Li at 2.68 Å and 6 Te at 2.68 (×2), 2.71 (×2) and 2.84 (×2) Å. One Li lies 1.28 Å sideways from a site of Mo, with 4 Te at 2.58 (×2) and 2.69 (×2) Å and 3 Mo at 2.63, 2.68 and 2.84 Å. From it, that site's other neighbours are 2 Te at 3.91 Å."}, {"method": "r²SCAN+rVV10, roughly, in the small cell", "above_the_lowest_eV": 1.3, "net_spin_μB": 5, "structure": "One Mo lies in the sheet's middle plane, in a hollow, with 2 Mo at 2.62 and 2.64 Å, 6 Te at 2.69 (×2), 2.73 (×2) and 2.85 (×2) Å and 1 Li at 2.80 Å. One Li lies in the sheet's middle plane, in a hollow, with 3 Mo at 2.62, 2.64 and 2.80 Å and 6 Te at 2.63 (×2), 2.67 (×2) and 2.93 (×2) Å. A site of Mo is empty, and around it Te–Te is 3.36, 3.57, 3.62, 3.75 (×2), 3.86 (×2) and 3.91 (×2) Å, against 3.54 and 3.59 Å in the perfect sheet."}, {"method": "r²SCAN+rVV10, roughly, in the small cell", "above_the_lowest_eV": 2.33, "net_spin_μB": 1, "structure": "One Mo lies 0.37 Å from the sheet's middle plane, in a hollow, with 1 Li at 2.61 Å, 2 Mo at 2.62 and 2.69 Å and 6 Te at 2.66, 2.70, 2.82 (×2), 2.84 and 2.92 Å. One Mo lies 0.16 Å from the sheet's middle plane, in a hollow, with 2 Mo at 2.65 Å and 7 Te at 2.69, 2.71 (×2), 2.75, 2.88, 2.96 and 3.02 Å. One Li lies 0.94 Å along the normal and 0.64 Å sideways from a site of Mo, with 4 Te at 2.40, 2.60, 2.62 and 2.65 Å and 3 Mo at 2.61, 3.19 and 3.38 Å. From it, that site's other neighbours are 2 Te at 4.15 and 4.20 Å. A site of Mo is empty, and around it Te–Te is 3.29, 3.47 (×2), 3.52, 3.58, 3.61, 3.69, 3.78 and 4.13 Å, against 3.54 and 3.59 Å in the perfect sheet. Those two sites are 3.54 Å apart, in one plane of atoms. Of the host's atoms, these have drawn together: Mo–Mo from 3.54 to 3.15 Å. The sheet bends by 0.2 Å across the cell."}], "the_same_neutral_atoms_as_another_defect": {"lower_by_eV": {"HSE06": 0.94, "r²SCAN+rVV10": 1.09}, "method": "HSE06", "net_spin_μB": 1, "structure": "One Li lies 1.62 Å beyond the sheet's outer plane of atoms, in line with a site of Mo along the normal, with 3 Te at 2.67 (×2) and 2.69 Å."}, "run_times": ["r²SCAN+rVV10 single point in our DFT code (36 atoms): 14 s on 4 vCPUs (AMD EPYC).", "r²SCAN+rVV10 rough relaxations of the search, up to eight in turn, in our DFT code, 22 runs (37 atoms): 55 to 3,279 s each on 4 vCPUs (AMD EPYC, Intel Xeon).", "relaxations with a learned potential, and not DFT (37 atoms): 13 s on one shared H100.", "relaxations with the learned potential PET-MAD, and not DFT (37 atoms): 65 s on 16 vCPUs (Intel Xeon).", "r²SCAN+rVV10 single point in our DFT code, 7 runs (108 to 109 atoms): 43 to 575 s each on 16 vCPUs (AMD EPYC, Intel Xeon).", "r²SCAN+rVV10 relaxation in our DFT code, 18 runs (109 atoms): 107 to 752 s each on 16 vCPUs (AMD EPYC, AMD EPYC 9755, Intel Xeon).", "HSE06 single point in our DFT code (108 atoms): 14 s on one H100.", "HSE06 relaxation in our DFT code, 6 runs (109 atoms): 406 to 2,186 s each on 16 vCPUs (AMD EPYC, AMD EPYC 9755, Intel Xeon).", "HSE06 relaxation in our DFT code, 7 runs (109 atoms): 20 to 59 s each on one H100.", "r²SCAN+rVV10 search for a lower electronic state in our DFT code, 7 runs (109 atoms): 409 to 3,263 s each on 16 vCPUs (AMD EPYC, Intel Xeon).", "HSE06 search for a lower electronic state in our DFT code, 6 runs (109 atoms): 50 to 97 s each on one H100.", "screened hybrid single point in our DFT code (108 atoms): 31 s on one H200.", "screened hybrid single point with a search for a lower electronic state in our DFT code, 5 runs (109 atoms): 130 to 214 s each on one H100.", "rev-vdW-DF2 single point in our DFT code (108 atoms): 26 s on 16 vCPUs (AMD EPYC).", "rev-vdW-DF2 relaxation with a search for a lower electronic state in our DFT code, 5 runs (109 atoms): 197 to 754 s each on 16 vCPUs (AMD EPYC, Intel Xeon).", "r²SCAN+rVV10 spin–orbit single point in our DFT code (108 atoms): 15 s on one H200.", "r²SCAN+rVV10 spin–orbit single point with a search for a lower electronic state in our DFT code, 5 runs (109 atoms): 63 to 116 s each on one H100."]}